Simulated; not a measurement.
{"formula": "SrSnO3", "space_group": "I4/mcm", "property": "point defect", "of": {"defect": "Li on Sr's site"}, "method": {"name": "HSE06 supercell at one k-point, with the atoms held where r²SCAN left them after a search in PBEsol, and corrected for its size", "program": "VASP 6.6.1, with our DFT code for the band gap and the permittivities, and pydefect 0.10.1 for the correction", "known_error": "Only two deep acceptors' levels were checked, which were 0.06 and 0.13 eV deeper than measured; it binds localised holes less deeply than our study in r²SCAN, by up to 2 eV in the widest gaps."}, "notes": ["Charges from +1 to −1 were calculated, in a supercell of 60 atoms whose images lie 9.9 Å apart. There, at one mean-value k-point, away from Γ, VASP relaxed eight defect structures with PBEsol, and then, with r²SCAN, the best at each charge that the defect held. A relaxation stops, often at its first step in the second functional, once it is predicted to gain under 4 meV more in the first or 8 meV in the second, and that gain is counted. One that runs out of steps may have up to 50 meV left. The size correction (after Kumagai and Oba) uses a static permittivity of 15.2 to 18.8 by axis.", "VASP then ran HSE06 on three of the defect's structures and on the perfect cell, with the atoms held. Those are the states that were stable in r²SCAN or might become so, and the hybrid hasn't tested any other charge. The valence-band top is the perfect cell's highest level, moved by r²SCAN's step from its k-point to the true top, and the gap of 3.5 eV is HSE06's by our DFT code. These values leave out spin–orbit coupling, which hardly changes the ground state's gap.", "The remaining notes are on the crystal's structure and ground state.", "A real form can lie above another if it is made at high pressure or temperature. DFT can also misrank two forms, as r²SCAN puts rutile above anatase, and hcp Co above bcc.", "The gap in r²SCAN is typically 20 to 30% too narrow, by our tests."], "caution": "Some of these results are doubtful; see the notes after them.", "structure": {"cell": {"a": 5.675, "c": 8.225}, "sites": [["Sr", "4b", 0, 0.5, 0.25], ["Sn", "4c", 0, 0, 0], ["O", "4a", 0, 0, 0.25], ["O", "8h", 0.1979, 0.6979, 0]], "relaxed_in": "r²SCAN", "starting_structure": "a calculated one from the Materials Project"}, "values": {"host_band_gap_eV": 3.48, "stable_charges": null, "transition_levels": [{"charges": "+1/-1", "above_valence_band_eV": null, "below_conduction_band_eV": null}]}, "ground_state": {"method": "r²SCAN", "program": "our DFT code", "energy_above_hull_meV_per_atom": 7, "magnetic_order": "none"}, "notes_on_the_results": {"notes": ["As the Fermi level rises through the gap, the defect's charge seems to go from +1 to −1. (+1/−1) isn't settled: at a charge of 0, the study in r²SCAN, with self-interaction taken out, traps its hole, and the hybrid binds it less than that study does, and by under 0.6 eV if at all, on a structure from that study. Whatever that state's energy, the charges +1 and −1 cross 0.63 eV above the valence-band top and 2.85 eV below the conduction-band bottom, so the acceptor level is at least that deep. The charge of +1 may not be stable at all, since the state at a charge of 0 may lie lower.", "Counting from the valence-band top, the study from r²SCAN's energies, in the same gap, has (+1/0) unsettled at 0.13 eV; (0/−1) at 0.99 eV. That study's energy at a charge of 0 isn't plain r²SCAN's, whose self-interaction tends to spread a carrier. The trapped hole's energy is taken from its orbital, as calculated in the same structure without that carrier.", "At a charge of −1, it has 4 O at 2.01 to 2.86 Å, where Sr had 8 O at 2.60 to 2.84 Å (of which 4 O are now 3.02 to 3.44 Å away), and lies 0.6 Å off the site. At a charge of +1, it has 6 O at 2.06 to 3.02 Å, where Sr had 8 O at 2.60 to 2.84 Å (of which 2 O are now 3.39 to 3.45 Å away), and lies 0.7 Å off the site, and one O atom has moved 1.4 Å off its site.", "With self-interaction taken out, the study in r²SCAN traps a hole 0.99 eV from the valence-band top, at a charge of 0. Methods can differ by half an eV or more on such a carrier, even on one structure.", "These further numbers aren't settled. A state at a charge of 0 isn't counted, since a carrier is bound less than in r²SCAN with its self-interaction taken out. If it is counted, then by HSE06's own states, at +1, 0 and −1, the metastable (0/−1) lies 0.57 eV above the valence-band top.", "Places off the site weren't searched at a charge of −1, and so small an ion may lie lower at one. This Li has no valence electron left to give once the defect's charge is −1, so at +1 the further holes are on the host's atoms, some of which may have formed a new bond. Only the nearest neighbours are listed, so longer bonds may be left out.", "HSE06 often makes so wide a gap too narrow, by a few tenths of an eV or, in the widest, by over 2 eV, so levels may lie further from one edge or both than is given, and one just inside the true gap may be missed.", "The remaining notes are on the crystal's structure and ground state.", "The crystal lies 7 meV per atom above another structure of this formula, a measured one (COD 9014162) in space group Pnma."]}, "run_times": {"this_property": ["Our DFT code, HSE06 single point with band energies (10 atoms, 75 k-points, bands at 3 k-points): 27 s on 16 vCPUs (AMD EPYC).", "Our DFT code, r²SCAN single point with band energies (10 atoms, 5×5×5 k-mesh, bands at 4 k-points): 6 s on 4 vCPUs (AMD EPYC).", "Our DFT code, r²SCAN DFPT Γ-point phonons, permittivity and Born charges with their ground state (10 atoms, 5×5×5 k-mesh, further k-points of its own for the field's response): 19 s on 16 vCPUs (AMD EPYC).", "pydefect, finite-size charge corrections, 20 runs: 2 to 4 s each on 4 vCPUs, summing to 50 s.", "Its runs, timed or not, include those on the perfect crystal, and the semilocal search for the defect's structures."]}}